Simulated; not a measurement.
{"formula": "Li4Np3TiS8", "space_group": "R-3m", "property": "band gap", "method": {"name": "HSE06, without phonons or spin–orbit coupling", "program": "dft", "known_error": "We have no test on such magnets, and in our tests on four magnetic dioxides of actinides HSE06 missed the measured gap by 0.3 eV on average."}, "notes": ["Whether the gap is direct is left open, since the calculated cell is nearly 4 copies of a smaller one, whose bands it folds together.", "HSE06 can hold up moments and open a false gap in a compound that is really a metal, as many with one d electron or a mixed valence are.", "HSE06 with spin–orbit coupling isn't set up here for magnets.", "Spin–orbit coupling, which is left out, splits a partly filled f shell, and may change this gap markedly.", "The remaining notes are on the crystal's structure and ground state.", "A partly filled 5f shell has several states in r²SCAN, and a calculation can end in one that is up to 0.1 eV per atom above the lowest, with another gap and another ranking of the magnetic orders.", "The ground state's moments on neptunium are the spins alone, without the orbital moments that spin–orbit coupling brings. The real moments on neptunium, and their order, may be quite different, or they may vanish.", "r²SCAN puts the filled 5f levels of neptunium too high and the empty ones too low, which can close a gap, and then makes its magnetic order unreliable.", "r²SCAN can give a metal moments that are too large, or that the real one lacks, and can choose the wrong order."], "caution": "Some of these results are doubtful; see the notes after them.", "structure": {"cell": {"a": 7.79, "c": 18.546}, "sites": [["Li", "3a", 0, 0, 0], ["Li", "9e", 0.5, 0, 0], ["Np", "9d", 0.5, 0, 0.5], ["Ti", "3b", 0, 0, 0.5], ["S", "6c", 0, 0, 0.2534], ["S", "18h", 0.1565, 0.8435, 0.5822]], "relaxed_in": "r²SCAN", "starting_structure": "a calculated one from the Alexandria database"}, "values": {"band_gap_eV": 0.65, "gap_type": null, "least_direct_gap_eV": null, "band_gap_with_spin_orbit_eV": null}, "ground_state": {"method": "r²SCAN", "program": "dft", "energy_above_hull_meV_per_atom": 61, "band_gap_eV": 0.0, "band_gap_with_spin_orbit_eV": 0.0, "magnetic_order": "ferromagnetic"}, "notes_on_the_results": {"notes": ["HSE06's state is the lower of two that were found with the d or f orbitals filled differently, by 2 meV per atom.", "The structure was relaxed as a metal's, since r²SCAN leaves it no gap.", "The remaining notes are on the crystal's structure and ground state.", "A distortion to a lower symmetry shifts atoms by up to 0.03 Å, which is averaged out in the structure that is given.", "The ground state's bands, in r²SCAN, touch or overlap only slightly, and that functional can close a real gap.", "Spin–orbit coupling takes the ground state's density of states at the Fermi level from 0.10 to 0.19 per eV per atom."]}, "run_times": {"this_property": ["HSE06 single point with band energies (16 atoms, 48 k-points, bands at 4 k-points, spin-polarised): 65 min on 16 vCPUs (Intel Xeon).", "HSE06 single point with band energies, 2 runs (16 atoms, 48 k-points, spin-polarised): 14 min (bands at 4 k-points) and 16 min (bands at 8 k-points) on 32 vCPUs (Intel Xeon).", "PBEsol+U single point, 2 runs (16 atoms, 2×2×2 k-mesh, spin-polarised): 13 s to 2.4 min each on 4 vCPUs (AMD EPYC).", "PBEsol+U search for the lowest filling of the orbitals (16 atoms, 2×2×2 k-mesh, spin-polarised, light settings): 3.5 min on 4 vCPUs (AMD EPYC).", "Together these used 34 vCPU-hours."]}}